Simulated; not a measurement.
{"formula": "Y2CrS4", "space_group": "Pca2_1", "property": "orbital make-up of the electronic states", "method": {"name": "r²SCAN, with Löwdin's projections of the states", "program": "our DFT code", "known_error": "In our tests on 61 crystals, our DFT code and VASP agreed within 0.05 eV on a centre and 1 point on a share nine times in ten, but another choice of orbitals often changes a share by 10 to 60% of itself, and typically moves a centre by 0.1 eV, or by 0.3 for an early metal's d and 0.7 for a metal's p."}, "notes": ["Our DFT code projects the states on free atoms' orbitals, made orthogonal by Löwdin's method, and our own script averages over energy, so counts and shares are approximate.", "A shell's centre is the mean energy of the middle 80% of its filled states, over all its element's atoms, and its marks are the means around their 10% and 90% points. Its count includes its share of the bonds, so a formally empty shell has one too.", "Energies are from the valence-band top, and states are counted down to −17 eV. A shell may have gaps between its marks, so its centre is a mean and needn't be a level. Weight in a distant band can pull a mark far out, and the centre too.", "The shares of the highest filled and the lowest empty state are means over any states that are degenerate with them. Those within 0.3 eV can differ, since a flatter band nearby can outweigh that state.", "The rest of the states lies in shells that aren't named, such as most elements' outer s, or in no orbital, as between the atoms. Most metals' empty p shells aren't projected on, so their neighbours' counts and shares take in part of that weight.", "The d shell of Y is wide enough to take in part of the neighbours' states, so its weight in the filled states can be too high.", "The remaining notes are on the crystal's structure and ground state.", "r²SCAN can choose the wrong magnetic order, or give one to a crystal that really has none.", "r²SCAN puts the magnetic metals Cr, Fe and Co too low in energy beside many of their compounds, so this crystal's energy above the hull may be too high."], "caution": "The crystal's structure or ground state is in some doubt; see the notes after the results.", "structure": {"cell": {"a": 12.625, "b": 7.542, "c": 12.552}, "sites": [["Y", "4a", 0.1083, 0.112, 0], ["Y", "4a", 0.1277, 0.6136, 0.3606], ["Y", "4a", 0.1359, 0.3628, 0.6917], ["Y", "4a", 0.135, 0.863, 0.6953], ["Cr", "4a", 0.1113, 0.6124, 0.9922], ["Cr", "4a", 0.127, 0.1148, 0.3643], ["S", "4a", 0.0083, 0.1145, 0.8078], ["S", "4a", 0.0265, 0.6129, 0.5548], ["S", "4a", 0.0288, 0.6155, 0.8173], ["S", "4a", 0.0524, 0.1149, 0.5466], ["S", "4a", 0.2086, 0.1115, 0.189], ["S", "4a", 0.2108, 0.6137, 0.1623], ["S", "4a", 0.2251, 0.8505, 0.9157], ["S", "4a", 0.2408, 0.3476, 0.9084]], "relaxed_in": "r²SCAN", "starting_structure": "a calculated one from the Materials Project"}, "values": {"filled_shells": {"Y 4d": {"electrons_per_atom": 1.7, "centre_eV": null, "lower_mark_eV": null, "upper_mark_eV": -2.4}, "Cr 3d": {"electrons_per_atom": 4.7, "centre_eV": -1.98, "lower_mark_eV": -4.5, "upper_mark_eV": -0.6}, "S 3p": {"electrons_per_atom": 4.8, "centre_eV": -3.69, "lower_mark_eV": -5.2, "upper_mark_eV": -2.2}}, "shares_within_0.3_eV_of_the_valence_band_top_percent": {"Cr 3d": 65, "S 3p": 21, "Y 4d": 5, "the rest": 10}, "shares_within_0.3_eV_of_the_conduction_band_bottom_percent": {"Y 4d": 64, "Cr 3d": 20, "S 3p": 8, "the rest": 8}, "shares_of_the_highest_filled_state_percent": {"Cr 3d": 61, "S 3p": 23, "Y 4d": 5, "the rest": 10}, "shares_of_the_lowest_empty_state_percent": {"Y 4d": 69, "Cr 3d": 17, "S 3p": 5, "the rest": 9}}, "ground_state": {"method": "r²SCAN", "program": "our DFT code", "energy_above_hull_meV_per_atom": 28, "magnetic_order": "antiferromagnetic"}, "notes_on_the_results": {"notes": ["Part of Y 4d lies far down, among the s bands, which pull its lower mark down to −13.3 eV, and can pull its centre too, which comes out at −4.97 eV, so neither is given as a value.", "The remaining notes are on the crystal's structure and ground state.", "Without a U, the gap in r²SCAN of a compound with moments on an open d shell can be several times too narrow."]}, "run_times": {"this_property": ["Our DFT code, r²SCAN single point with density of states (56 atoms, 36 k-points, 200-point k-mesh for the density of states, spin-polarised): 25 min on 16 vCPUs (AMD EPYC)."]}}